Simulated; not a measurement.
{"material": "amorphous SiO₂/largely crystalline HfO₂ with an oxide layer of 50% La and 50% Li", "family": "dipole layers between amorphous silica and largely crystalline hafnia", "design": {"dopant": "La", "codopant": "Li", "share": 50}, "added_cations_1e14_per_cm2": {"La": 3.63, "Li": 3.63}, "method": "Learned potentials made this structure. NEP89 quenched the two films, and PET-MAD relaxed them, and then, with every mass set to 25 u, melted the middle of the stack at 5000 K, held it at 3200 K for 4.5 ps, cooled it to 1400 K in 9 ps and then to 100 K, and relaxed it. r²SCAN at 500 eV (PAW, Γ point, dipole correction) then relaxed it for up to 12 steps, towards 0.12 eV/Å. Atoms tagged 0 stayed where the potentials put them, and those tagged 2 moved as one body. The undoped stacks' and crystalline oxides' values were calculated beforehand in the DFT code, with the same PAW files. A threshold shift is the vacuum step of a blank, which is the same stack with a layer of HfO₂, less this stack's.", "check_against_measurements": "This method missed its check: for six elements, differences between mean shifts were 0.32 V off, where 0.25 was allowed and predicting no change gives 0.44. That supports a large change's direction, and not its size. The other quantities are unchecked. No measured shift was compared for Li.", "limits": "There is no silicon channel, gate metal or fixed charge, and the layer was put at the interface by hand. The potentials have no explicit long-range electrostatics. PET-MAD's energies favour large dipoles more than r²SCAN's do, so it probably exaggerates differences between layers. The slab's free faces can set its gap. The melt's height is fixed by an assumed volume for each oxide, which the added thickness mostly repeats.", "note": "This is one small glass. Its step scatters from glass to glass by 0.6 to 1.2 V, depending on the layer, so only the mean of many is a prediction. A state's shares are as the DFT code divides it among the atoms, and another division would give other shares.", "zero_of_the_shifts": "The blank only adds HfO₂ to HfO₂, which should shift nothing, yet its vacuum step lies 0.26 ± 0.05 V from that of the stack with no layer, for an unknown cause. So the zero of these shifts is unsure by about that much, and those from the blank were mostly more negative than the measured ones.", "threshold_shift_of_all_cells_V": {"mean": -0.989, "standard_error": 0.079, "cells": 128, "mean_from_the_stack_with_no_layer": -0.724}, "r2SCAN": {"vacuum_step_hafnia_less_silica_eV": -0.018, "slab_gap_eV": 3.939, "highest_filled_state_shares": {"Si": 0.0, "O": 0.95, "Hf": 0.05, "Li": 0.0, "La": 0.0}, "lowest_empty_state_shares": {"Si": 0.26, "O": 0.65, "Hf": 0.0, "Li": 0.01, "La": 0.07}, "threshold_shift_V": -1.223, "largest_force_left_eV_per_angstrom": 0.108, "dopants": {"La": {"effective_coordination_number": 4.17, "oxygen_bond_angstrom": 2.353, "share_of_its_oxygens_on_Si": 0.62, "share_of_its_oxygens_on_Hf": 0.44}, "Li": {"effective_coordination_number": 2.72, "oxygen_bond_angstrom": 1.897, "share_of_its_oxygens_on_Si": 0.62, "share_of_its_oxygens_on_Hf": 0.62}}, "Si_O_Si_bridges": 38, "oxygens_on_one_Si": 19, "O_O_bonds": 0}, "structure_from_the_learned_potentials": {"cell_angstrom": [10.5, 10.5, 28.0], "elements": "Si Si O O O O Si Si O Si Si Si O O Si O O O O O Si Si Si O Si Si O O Si Si O Si O O O O O Si Si O O O O O O O O O O O Si O Si O O O Si O O O Si O O O O O O O O Si Si O O O O O Hf Hf Hf O O O Hf O O O O O Hf O Hf O Hf O O O O Hf O O Hf O Hf Hf Hf O O Hf Hf O Hf O O O O O Hf O O O O O Hf Hf Hf O Hf O Hf O O O O O O Hf O O O O O Hf O Hf Li O Li O La Li O O O La Li O La O O La", "tags": "1110111010001000001010101001111100010000111001100100101001011110011001011121111112121222212121211222122211121122221211122121211222111122222211211111111111111111", "positions_angstrom": [[0.781, 10.233, 13.699], [8.309, 0.888, 9.104], [5.034, 5.294, 9.214], [2.651, 1.291, 7.108], [2.366, 10.391, 13.783], [1.776, 0.196, 10.195], [2.724, 9.464, 18.263], [8.625, 1.405, 5.998], [0.537, 7.481, 16.966], [2.862, 2.906, 7.038], [1.826, 6.92, 8.391], [10.411, 3.842, 5.948], [4.721, 5.115, 13.006], [6.499, 3.457, 7.271], [7.624, 4.631, 7.316], [4.256, 3.054, 6.117], [7.015, 5.874, 6.492], [8.949, 10.359, 5.576], [3.062, 8.085, 17.469], [7.37, 8.236, 5.45], [0.344, 0.599, 10.873], [3.783, 0.12, 7.145], [3.509, 4.764, 9.501], [3.461, 9.398, 6.114], [10.152, 7.795, 15.627], [7.291, 8.768, 8.656], [8.755, 1.414, 7.641], [0.326, 8.943, 14.678], [7.859, 7.218, 11.445], [6.49, 5.065, 9.924], [10.108, 6.381, 14.795], [4.627, 3.833, 12.057], [2.096, 7.242, 5.245], [6.136, 8.044, 7.766], [7.091, 1.838, 5.512], [6.076, 3.681, 10.96], [9.135, 4.276, 6.861], [0.604, 6.722, 5.732], [6.324, 7.329, 6.302], [3.176, 3.6, 8.496], [4.44, 2.535, 12.927], [0.171, 10.081, 12.183], [7.906, 2.243, 9.928], [7.843, 4.937, 8.879], [9.776, 2.42, 5.366], [7.671, 8.169, 10.102], [1.596, 8.34, 9.113], [1.421, 3.504, 6.531], [3.222, 7.095, 7.568], [7.487, 7.939, 12.855], [3.409, 7.758, 6.09], [8.639, 8.682, 7.697], [7.372, 2.58, 11.428], [4.869, 7.239, 5.581], [3.442, 8.732, 10.992], [10.0, 7.893, 5.467], [8.78, 8.806, 6.048], [0.372, 2.153, 11.266], [7.026, 10.352, 8.904], [6.638, 6.142, 11.076], [0.955, 5.507, 14.318], [6.83, 1.282, 12.13], [2.221, 5.786, 9.508], [5.224, 0.85, 6.921], [3.758, 9.966, 8.606], [8.684, 8.183, 16.123], [6.146, 0.839, 17.23], [0.204, 5.249, 5.112], [0.657, 6.54, 7.349], [2.693, 9.417, 9.756], [5.748, 2.313, 6.399], [9.571, 0.241, 9.892], [0.781, 1.208, 17.129], [6.354, 2.515, 19.224], [8.079, 2.531, 22.883], [6.054, 3.929, 17.079], [8.566, 4.369, 14.972], [5.013, 4.364, 18.739], [5.132, 7.683, 18.738], [3.945, 9.465, 19.344], [3.835, 2.529, 18.832], [2.829, 6.036, 22.877], [10.107, 7.65, 18.827], [0.02, 2.534, 22.826], [7.442, 2.729, 15.125], [8.081, 6.03, 22.878], [2.822, 9.535, 22.88], [10.474, 7.787, 20.869], [9.225, 7.783, 22.456], [6.435, 9.531, 19.144], [6.638, 9.531, 21.356], [1.038, 2.507, 19.271], [9.226, 0.78, 22.458], [2.846, 2.406, 15.563], [7.752, 4.278, 21.066], [8.36, 3.469, 12.348], [1.442, 5.826, 12.812], [3.972, 0.782, 22.456], [5.225, 0.781, 20.871], [7.754, 0.779, 21.07], [2.27, 2.603, 17.507], [5.225, 7.78, 20.869], [3.973, 7.784, 22.453], [3.975, 4.283, 22.458], [10.145, 0.879, 18.698], [3.193, 0.343, 17.484], [1.04, 4.311, 17.352], [1.389, 6.036, 21.35], [7.426, 9.618, 17.289], [6.263, 6.024, 19.25], [6.639, 6.03, 21.355], [7.753, 7.782, 21.068], [5.225, 4.282, 20.873], [10.476, 0.782, 20.87], [6.944, 9.736, 15.174], [0.022, 6.035, 22.823], [6.695, 7.721, 14.802], [8.685, 0.801, 16.952], [3.825, 6.109, 18.831], [2.503, 7.787, 21.062], [2.504, 0.786, 21.064], [1.272, 9.535, 19.049], [6.638, 2.528, 21.356], [7.489, 2.506, 17.416], [1.386, 9.536, 21.35], [9.145, 9.438, 18.601], [4.929, 0.807, 18.818], [0.017, 9.536, 22.825], [1.389, 2.535, 21.353], [2.828, 2.535, 22.882], [8.982, 2.542, 18.892], [7.213, 5.737, 14.876], [1.135, 6.152, 19.184], [4.831, 7.689, 14.352], [5.264, 9.531, 22.823], [9.226, 4.28, 22.453], [5.27, 2.531, 22.83], [5.271, 6.035, 22.829], [8.074, 9.532, 22.888], [2.504, 4.284, 21.066], [2.202, 5.814, 15.291], [10.07, 4.312, 18.718], [10.475, 4.281, 20.867], [2.292, 6.06, 17.452], [3.025, 0.495, 15.512], [9.063, 6.047, 18.821], [3.525, 0.913, 12.716], [8.886, 4.07, 16.875], [3.482, 7.234, 12.759], [1.063, 2.434, 14.719], [10.417, 0.96, 14.334], [6.142, 7.971, 17.0], [3.544, 4.417, 17.165], [10.421, 4.414, 11.524], [10.237, 0.339, 16.015], [0.108, 4.081, 14.184], [7.998, 0.746, 13.974], [3.448, 4.126, 10.978], [9.208, 6.344, 11.43], [4.662, 3.869, 15.169]]}, "structure_after_r2SCAN": {"cell_angstrom": [10.5, 10.5, 28.0], "elements": "Si Si O O O O Si Si O Si Si Si O O Si O O O O O Si Si Si O Si Si O O Si Si O Si O O O O O Si Si O O O O O O O O O O O Si O Si O O O Si O O O Si O O O O O O O O Si Si O O O O O Hf Hf Hf O O O Hf O O O O O Hf O Hf O Hf O O O O Hf O O Hf O Hf Hf Hf O O Hf Hf O Hf O O O O O Hf O O O O O Hf Hf Hf O Hf O Hf O O O O O O Hf O O O O O Hf O Hf Li O Li O La Li O O O La Li O La O O La", "tags": "1110111010001000001010101001111100010000111001100100101001011110011001011121111112121222212121211222122211121122221211122121211222111122222211211111111111111111", "positions_angstrom": [[0.994, 10.079, 13.5], [8.314, 0.879, 9.1], [5.054, 5.327, 9.246], [2.651, 1.291, 7.108], [2.592, 10.082, 13.535], [1.794, 0.219, 10.085], [2.998, 9.368, 18.002], [8.625, 1.405, 5.998], [0.768, 7.37, 16.714], [2.862, 2.906, 7.038], [1.826, 6.92, 8.391], [10.411, 3.842, 5.948], [4.758, 4.96, 12.946], [6.499, 3.457, 7.271], [7.624, 4.631, 7.316], [4.256, 3.054, 6.117], [7.015, 5.874, 6.492], [8.949, 10.359, 5.576], [3.304, 7.999, 17.183], [7.37, 8.236, 5.45], [0.359, 0.555, 10.77], [3.783, 0.12, 7.145], [3.533, 4.771, 9.487], [3.461, 9.398, 6.114], [10.34, 7.654, 15.411], [7.291, 8.768, 8.656], [8.755, 1.414, 7.641], [0.472, 8.807, 14.446], [8.004, 7.182, 11.364], [6.521, 5.063, 9.946], [10.258, 6.249, 14.575], [4.639, 3.72, 11.96], [2.096, 7.242, 5.245], [6.136, 8.044, 7.766], [7.091, 1.838, 5.512], [6.127, 3.651, 10.903], [9.135, 4.276, 6.861], [0.604, 6.722, 5.732], [6.324, 7.329, 6.302], [3.176, 3.6, 8.496], [4.5, 2.34, 12.69], [0.252, 9.981, 12.034], [7.987, 2.266, 9.893], [7.843, 4.937, 8.879], [9.776, 2.42, 5.366], [7.681, 8.153, 10.071], [1.607, 8.331, 9.118], [1.421, 3.504, 6.531], [3.222, 7.095, 7.568], [7.771, 7.929, 12.778], [3.409, 7.758, 6.09], [8.639, 8.682, 7.697], [7.478, 2.615, 11.401], [4.869, 7.239, 5.581], [3.485, 8.788, 10.982], [10.0, 7.893, 5.467], [8.78, 8.806, 6.048], [0.325, 2.098, 11.164], [7.026, 10.352, 8.904], [6.749, 6.109, 11.106], [1.12, 5.419, 14.08], [7.012, 1.282, 12.089], [2.22, 5.762, 9.478], [5.224, 0.85, 6.921], [3.758, 9.966, 8.606], [8.884, 8.044, 15.925], [6.411, 0.75, 16.982], [0.204, 5.249, 5.112], [0.657, 6.54, 7.349], [2.706, 9.415, 9.746], [5.748, 2.313, 6.399], [9.572, 0.166, 9.825], [1.064, 1.092, 16.9], [6.634, 2.405, 18.967], [8.367, 2.432, 22.615], [6.368, 3.848, 16.862], [8.761, 4.213, 14.667], [5.288, 4.276, 18.478], [5.376, 7.577, 18.5], [4.204, 9.355, 19.097], [4.115, 2.444, 18.558], [3.117, 5.937, 22.609], [10.356, 7.527, 18.583], [0.308, 2.435, 22.558], [7.657, 2.562, 14.889], [8.369, 5.931, 22.61], [3.11, 9.436, 22.613], [10.762, 7.688, 20.601], [9.513, 7.684, 22.188], [6.697, 9.444, 18.898], [6.926, 9.432, 21.088], [1.321, 2.422, 19.002], [9.514, 0.681, 22.19], [3.105, 2.255, 15.316], [8.039, 4.179, 20.798], [8.446, 3.568, 12.277], [1.542, 5.806, 12.569], [4.26, 0.684, 22.188], [5.512, 0.682, 20.603], [8.042, 0.68, 20.802], [2.546, 2.51, 17.247], [5.513, 7.682, 20.601], [4.26, 7.685, 22.185], [4.263, 4.184, 22.19], [10.428, 0.762, 18.454], [3.48, 0.242, 17.232], [1.317, 4.214, 17.064], [1.677, 5.937, 21.082], [7.681, 9.529, 17.076], [6.524, 5.933, 18.988], [6.927, 5.931, 21.087], [8.04, 7.684, 20.8], [5.512, 4.183, 20.605], [10.764, 0.684, 20.602], [7.16, 9.621, 14.992], [0.309, 5.936, 22.555], [6.924, 7.573, 14.685], [8.959, 0.672, 16.695], [4.08, 6.012, 18.556], [2.79, 7.688, 20.794], [2.792, 0.687, 20.797], [1.55, 9.445, 18.79], [6.926, 2.43, 21.088], [7.783, 2.4, 17.167], [1.674, 9.437, 21.083], [9.415, 9.324, 18.365], [5.197, 0.715, 18.563], [0.304, 9.437, 22.558], [1.677, 2.436, 21.085], [3.115, 2.436, 22.614], [9.27, 2.43, 18.638], [7.39, 5.571, 14.638], [1.404, 6.048, 18.908], [5.075, 7.592, 14.198], [5.551, 9.432, 22.556], [9.514, 4.181, 22.186], [5.557, 2.432, 22.562], [5.559, 5.936, 22.561], [8.362, 9.433, 22.621], [2.791, 4.186, 20.798], [2.373, 5.814, 15.009], [10.35, 4.195, 18.437], [10.763, 4.182, 20.6], [2.551, 5.967, 17.173], [3.251, 0.36, 15.268], [9.327, 5.919, 18.554], [3.783, 0.593, 12.414], [9.176, 3.924, 16.575], [3.519, 7.267, 12.786], [1.355, 2.36, 14.453], [10.75, 0.864, 14.145], [6.399, 7.857, 16.782], [3.825, 4.328, 16.869], [10.549, 4.408, 11.304], [10.512, 0.247, 15.803], [0.347, 3.969, 13.933], [8.29, 0.494, 13.766], [3.446, 4.069, 10.922], [9.355, 6.338, 11.198], [5.016, 3.614, 14.962]]}, "run_times": ["melt and quench of 2 cells with the learned potential PET-MAD, 64 runs (160 atoms): 3,018 to 5,734 s each on 4 vCPUs (AMD EPYC, Intel Xeon).", "r²SCAN relaxation, 128 runs (160 atoms): 147 to 932 s each on 16 vCPUs (AMD EPYC, Intel Xeon).", "HSE06 single point, 4 runs (160 atoms): 391 to 880 s each on 16 vCPUs (AMD EPYC, Intel Xeon)."]}